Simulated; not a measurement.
{"series": "Guests put into the same voids of amorphous Ru₅₀Ti₅₀, in which only the guest changes", "guest": "Mo", "host": "amorphous Ru₅₀Ti₅₀", "what": "One extra Mo atom, put in turn into each cell's roomiest void and the roomiest that lies 4.5 Å or more from that, and the lowest way that was found out of the place in which it comes to rest. That can be the site of a host atom, which it has pushed away. These are single hops, often uphill or with neighbours moving too, and not a path across the film.", "method": "Plane-wave PAW DFT in our DFT code, in neutral cells at the host's own lattice, with a Gaussian smearing of 0.1 eV and no vibrational terms. r²SCAN relaxed the atoms to about 0.025 eV/Å, and ran climbing-image elastic bands to 0.06, at the one k-point (¼, ¼, ¼) and without the program's default test that a top has only one unstable direction. Its energies are single points with a search for lower electronic states, on a shifted 2×2×2 mesh, with a smooth cutoff centred on 510 eV, and are extrapolated to no smearing. PBEsol and RPBE have the same structures, scaled to the host's volume in that functional, with no relaxation or search of their own, so a very low barrier can come out negative. They start from r²SCAN's state, or for a foreign guest from V to Ni afresh, with a moment on it.", "search": "The learned potential PET-MAD-S 1.6 let the guest fall, up to six times, to any lower state that it found within 2 Å or behind a barrier under 0.3 eV. It then pulled it in up to 16 directions until it rested in a well 2 Å or more away, and relaxed up to six of those paths. r²SCAN ran up to four of the lowest. From r²SCAN's start, another learned potential then made bands to up to 32 points around the guest, and r²SCAN ran up to three of the lowest. Where r²SCAN met a lower start, both searches proposed again from there, for up to six rounds in all. r²SCAN's lowest band from the last start that moves the guest 1.8 Å or more is given, with any that ends in a well preferred. In 1 of the voids a like guest's result pointed to a much lower path or site, so its path, or its whole structure with this guest in its place, was tried too, with more rounds from any lower start. ", "definitions": "The solution energy is the cell's with the guest, less the host's and that of an atom of the guest's element. Where the host relaxed to a lower state once the guest was taken out, that state is the reference (host_settled_by_eV). The barrier is the path's top over its start, and the top over the element is the sum of those two. Any settling of the glass along the path counts in its top and end. An element's reference is its crystal, relaxed in each functional: body-centred cubic Mo. A rate is (kT/h) exp(−barrier/kT), with that prefactor assumed, for a guest that is already at the start. It ignores the hop back, and so is no rate of diffusion. Neighbours lie within 0.45 Å of the sum of the two covalent radii. Charges and volumes are Bader's, and are null where the program warned of unstable basins at or beside the guest, and for Be, whose charges proved erratic. Moments are Hirshfeld's, and in a host that is otherwise no magnet a small one on the cell alone may be an artefact. atoms_near lists those within 3.6 Å of the guest, by their x, y and z from it in Å. band is at the one k-point, and gives each image's distance of the guest from its start in Å, and its energy in eV. Of the other bands, an unfinished one was usually stopped as too high, so its top is no saddle, and one to no well ends under 0.05 eV below its top. band's_warnings are the program's own codes. estimated_change_at_a_relaxed_volume_eV comes from the pressures and the bulk modulus, and isn't included in any value.", "lab_check": "This missed its check. In 16 scored cases in glasses of metals alone, the main method's mean barrier was on average 48% from the measured activation energy of diffusion (Hahn et al., 1987; Dörner and Mehrer, 1991; Sharma et al., 1994; Faupel et al., 2003; Rigoni et al., 2024), and too low in all, where our mark was 20%. So these single hops' barriers and rates shouldn't be taken for those of long-range diffusion. Changes between guests in one glass were off by a mean of 0.18 eV, or 65% of their measured size, and 8 of the 8 over 0.3 eV had the right sign. Ag's mean barrier in CuZr was 32% over a doubtful measurement that we had set aside beforehand. No solution energy was checked.", "known_errors": "Sites differ, so in nitrides and carbides a case's mean solution energy has a standard error of about 0.24 eV (34% of its typical size), and its mean barrier one of 0.23 eV (18%). In other hosts those are 0.16 eV (26%) and 0.18 eV (16%). A missed path leaves a barrier too high, and a missed site leaves a solution energy too high and usually its barrier too low. A settling of the glass that no run exposed counts as binding, and leaves a solution energy too low. The later rounds of the search lowered the first round's top by over 0.1 eV in 161 of 791 voids. In 5% of hops the motion across the top is chiefly the host's, so the barrier of the guest's own step may differ. In 15 cases, a search twice as hard from another seed moved 90 solution energies by a mean of 0.24 eV (31% of their mean size): 22 down and 14 up by over 0.1 eV, and at worst by 2.0. It moved 88 barriers by a mean of 0.29 eV (22% of their mean size): 22 down and 24 up by over 0.1 eV, and at worst by 2.5. It moved those 15 cases' mean barriers by a mean of 0.16 eV (12% of their mean size). Going from the one k-point to the mesh moved 1309 barriers of voids and vacancies by a mean of 0.05 eV (5% of their mean size), and a 3×3×3 mesh then moved 16 voids' barriers by a mean of 0.02 eV (1% of their mean size). VASP's r²SCAN, on the same structures, differed from 23 barriers by a mean of 0.005 eV (0.5% of their mean size). The test of a top's order left 13 voids' barriers unchanged, 12 of them in metallic glasses. Three more, in trial cells of nitrides, gave no comparison, as the repeat found a lower start. No larger cell was tried.", "the_host": {"cells": "3 periodic cells with no surface, chosen from four or five for a low energy and no strong Bragg peak, though so small a cell can be partly ordered or demixed. Learned potentials quenched them from the melt (NEP89, under 1 GPa, at about 100 K/ps; PET-MAD-S 1.6 at about 100 and 2000 K/ps). The learned PET-MAD-S 1.6 annealed each briefly and kept whichever of 510 or more local disturbances, swaps of unlike atoms among them, lowered it, and r²SCAN relaxed it to about zero stress. Such a glass can still settle further, and a deposited film can be more porous, less pure or crystalline.", "atoms_in_a_cell": {"Ru": 50, "Ti": 50}, "in_r²SCAN_without_spin": {"density_g_cm3": 8.17, "one_cell's_rough_bulk_modulus_GPa": 200, "states_at_the_Fermi_level_per_eV_and_atom": 0.7, "mean_Bader_charges_e": {"Ru": -1.29, "Ti": 1.29}}}, "over_the_voids": {"solution_energy_eV": {"count": 5, "mean": {"PBEsol": 0.75, "RPBE": 0.82}, "r²SCAN's_range": [0.03, 1.59], "r²SCAN's_standard_error": 0.28, "methods'_agreement_beyond_0.05_eV": {"on_each_member's_sign": {"agree": 4, "disagree": 0, "too_close_to_tell": 1}, "on_each_pair's_order": {"agree": 10, "disagree": 0}}}, "barrier_eV": {"count": 5, "mean": {"r²SCAN": 1.01, "PBEsol": 1.08, "RPBE": 0.97}, "r²SCAN's_range": [1.69], "r²SCAN's_standard_error": 0.19, "methods'_agreement_beyond_0.05_eV": {"on_each_member's_sign": {"agree": 5, "disagree": 0}, "on_each_pair's_order": {"agree": 8, "disagree": 1, "too_close_to_tell": 1}}}, "top_over_the_element_eV": {"count": 5, "mean": {"r²SCAN": 1.94, "PBEsol": 1.83, "RPBE": 1.79}, "r²SCAN's_range": [0.95, 3.27], "r²SCAN's_standard_error": 0.4, "methods'_agreement_beyond_0.05_eV": {"on_each_member's_sign": {"agree": 5, "disagree": 0}, "on_each_pair's_order": {"agree": 9, "disagree": 0, "too_close_to_tell": 1}}}}, "voids": [{"cell": 1, "end_over_start_eV": {"PBEsol": 0.65, "RPBE": 0.61}, "log10_of_the_hop's_rate_per_s": {"100 °C": {"r²SCAN": -0.4, "PBEsol": -1.6, "RPBE": -0.2, "spread": 1.4}, "400 °C": {"r²SCAN": 5.8, "PBEsol": 5.1, "RPBE": 5.9, "spread": 0.8}}, "in_r²SCAN": {"start's_distance_from_the_void_Å": 0.4, "at_the_start": {"neighbours": {"Ru": {"count": 6, "shortest_Å": 2.41, "mean_Å": 2.73}, "Ti": {"count": 6, "shortest_Å": 2.42, "mean_Å": 2.79}}, "charge_e": -0.1, "volume_Å³": 16.1, "moment_μB": 0.0}, "host_atoms_displaced_over_1_Å_at_the_start": {}, "rise_in_the_cell's_pressure_on_insertion_GPa": 2.12, "estimated_change_at_a_relaxed_volume_eV": {"solution_energy": -0.1, "barrier": -0.02}, "at_the_top": {"neighbours": {"Ru": {"count": 7, "shortest_Å": 2.41, "mean_Å": 2.93}, "Ti": {"count": 6, "shortest_Å": 2.52, "mean_Å": 2.82}}, "charge_e": -0.04, "volume_Å³": 17.1, "moment_μB": 0.0}, "moving_most_across_the_top": "Ti, 2.5 Å from the guest", "at_the_end": {"neighbours": {"Ru": {"count": 7, "shortest_Å": 2.44, "mean_Å": 2.83}, "Ti": {"count": 6, "shortest_Å": 2.77, "mean_Å": 2.89}}, "charge_e": 0.15, "volume_Å³": 16.8, "moment_μB": 0.0}, "jump_Å": 2.08, "neighbours_left_behind": 5, "other_atoms_that_moved_over_1_Å": ["Ti 2.4", "Ru 1.3", "Ti 1.0"], "band": [[0.0, 0.0], [0.2, 0.1], [0.4, 0.28], [0.6, 0.6], [0.8, 0.78], [1.1], [1.3, 0.82], [1.5, 0.78], [1.9, 0.68], [2.1, 0.59]], "other_bands'_tops_eV": ["0.86", "1.02 (unfinished)", "1.16 (unfinished)", "1.19 (unfinished)", "2.18 (unfinished)"], "moved_with_spin": false, "rise_in_the_cell's_pressure_from_start_to_top_GPa": 0.24}}, {"cell": 1, "took_the_site_of_a_host_atom": "Ti", "solution_energy_eV": {"r²SCAN": 1.59, "PBEsol": 1.42, "RPBE": 1.44}, "barrier_eV": {"r²SCAN": 1.69, "PBEsol": 1.69, "RPBE": 1.57}, "top_over_the_element_eV": {"r²SCAN": 3.27, "PBEsol": 3.11, "RPBE": 3.01}, "end_over_start_eV": {"r²SCAN": 0.06, "PBEsol": 0.17, "RPBE": 0.11}, "log10_of_the_hop's_rate_per_s": {"100 °C": {"r²SCAN": -9.9, "PBEsol": -10.0, "RPBE": -8.4, "spread": 1.6}, "400 °C": {"r²SCAN": 0.5, "PBEsol": 0.5, "RPBE": 1.4, "spread": 0.9}}, "in_r²SCAN": {"start's_distance_from_the_void_Å": 3.0, "at_the_start": {"neighbours": {"Ru": {"count": 5, "shortest_Å": 2.67, "mean_Å": 2.76}, "Ti": {"count": 8, "shortest_Å": 2.43, "mean_Å": 2.87}}, "charge_e": -0.34, "volume_Å³": 17.8, "moment_μB": 0.0}, "host_atoms_displaced_over_1_Å_at_the_start": {"Ru": 1, "Ti": 1}, "rise_in_the_cell's_pressure_on_insertion_GPa": 2.11, "estimated_change_at_a_relaxed_volume_eV": {"solution_energy": -0.1, "barrier": -0.02}, "at_the_top": {"neighbours": {"Ru": {"count": 5, "shortest_Å": 2.62, "mean_Å": 2.85}, "Ti": {"count": 7, "shortest_Å": 2.5, "mean_Å": 2.88}}, "charge_e": -0.27, "volume_Å³": 18.3, "moment_μB": 0.0, "atoms_near": "Ti 2.34 0.49 -0.72; Ti -2.39 0.12 0.79; Ru -0.10 2.12 -1.54; Ti 0.93 0.95 2.32; Ru -1.79 -1.66 -1.10; Ti -0.60 -2.26 1.37; Ru 0.35 -0.49 -2.66; Ti -2.02 0.54 -2.21; Ru 1.79 2.47 0.50; Ru 0.62 -2.78 -1.22; Ti 2.22 -2.20 0.43; Ru 3.13 0.05 1.60; Ru 1.18 -1.52 2.96; Ti -0.31 3.40 1.08"}, "moving_most_across_the_top": "the guest", "at_the_end": {"neighbours": {"Ru": {"count": 6, "shortest_Å": 2.64, "mean_Å": 2.8}, "Ti": {"count": 8, "shortest_Å": 2.65, "mean_Å": 3.0}}, "charge_e": -0.04, "volume_Å³": 17.6, "moment_μB": 0.0}, "jump_Å": 2.66, "neighbours_left_behind": 6, "other_atoms_that_moved_over_1_Å": ["Ti 3.0", "Ti 2.1", "Ru 1.3", "Ru 1.2", "Ti 1.1"], "band": [[0.0, 0.0], [0.1, 0.34], [0.5, 0.95], [0.8, 1.42], [1.1, 1.52], [1.3, 1.52], [1.7, 1.62], [2.1, 1.38], [2.4, 0.74], [2.6, 0.17], [2.7, -0.12]], "other_bands'_tops_eV": ["1.65", "1.66", "1.75", "1.73 (unfinished)", "1.94 (unfinished)"], "moved_with_spin": false, "rise_in_the_cell's_pressure_from_start_to_top_GPa": 0.18}}, {"cell": 2, "doubts": ["Some of these results are doubtful; see the notes after them."], "solution_energy_eV": {"r²SCAN": 0.03, "PBEsol": -0.3, "RPBE": -0.11}, "barrier_eV": {"r²SCAN": 0.92, "RPBE": 0.91}, "top_over_the_element_eV": {"r²SCAN": 0.95, "PBEsol": 0.63, "RPBE": 0.8}, "end_over_start_eV": {"r²SCAN": 0.37, "PBEsol": 0.24, "RPBE": 0.3}, "log10_of_the_hop's_rate_per_s": {"100 °C": {"r²SCAN": 0.5, "PBEsol": 0.4, "RPBE": 0.6, "spread": 0.2}, "400 °C": {"r²SCAN": 6.3, "PBEsol": 6.2, "RPBE": 6.3, "spread": 0.1}}, "in_r²SCAN": {"start's_distance_from_the_void_Å": 1.0, "at_the_start": {"neighbours": {"Ru": {"count": 6, "shortest_Å": 2.53, "mean_Å": 2.69}, "Ti": {"count": 6, "shortest_Å": 2.54, "mean_Å": 2.95}}, "charge_e": -0.23, "volume_Å³": 18.2, "moment_μB": 0.0}, "host_atoms_displaced_over_1_Å_at_the_start": {"Ru": 1}, "rise_in_the_cell's_pressure_on_insertion_GPa": 1.35, "estimated_change_at_a_relaxed_volume_eV": {"solution_energy": -0.05, "barrier": 0.01}, "at_the_top": {"neighbours": {"Ru": {"count": 7, "shortest_Å": 2.46, "mean_Å": 2.72}, "Ti": {"count": 6, "shortest_Å": 2.6, "mean_Å": 3.08}}, "charge_e": 0.22, "volume_Å³": 16.0, "moment_μB": 0.0}, "moving_most_across_the_top": "Ru, 5.5 Å from the guest", "at_the_end": {"neighbours": {"Ru": {"count": 7, "shortest_Å": 2.47, "mean_Å": 2.73}, "Ti": {"count": 5, "shortest_Å": 2.63, "mean_Å": 2.87}}, "charge_e": 0.22, "volume_Å³": 16.0, "moment_μB": 0.0}, "jump_Å": 3.22, "neighbours_left_behind": 7, "other_atoms_that_moved_over_1_Å": ["Ti 2.5", "Ru 2.4", "Ru 2.3", "Ru 2.1", "Ru 1.4", "Ti 1.2"], "band": [[0.0, 0.0], [0.1, 0.1], [0.6, 0.79], [1.1], [1.4, 0.67], [1.6, 0.73], [1.8, 0.69], [2.0, 0.91], [2.0, 0.6], [2.9, 0.52], [3.2, 0.31]], "other_bands'_tops_eV": ["1.88", "1.97", "2.23 (unfinished)", "2.38 (unfinished)", "2.41 (unfinished)", "2.94 (unfinished)"], "moved_with_spin": false, "rise_in_the_cell's_pressure_from_start_to_top_GPa": -0.11}, "notes_on_the_results": {"doubts": ["The motion across the top is chiefly that of other atoms, so the barrier of the hopping atom's own step may differ."]}}, {"cell": 2, "no_barrier": "The cell has largely crystallised around this guest, so this place gives no value."}, {"cell": 3, "solution_energy_eV": {"PBEsol": 1.02, "RPBE": 1.02}, "barrier_eV": {"PBEsol": 0.52, "RPBE": 0.45}, "top_over_the_element_eV": {"PBEsol": 1.54, "RPBE": 1.48}, "log10_of_the_hop's_rate_per_s": {"100 °C": {"r²SCAN": 6.0, "PBEsol": 5.9, "RPBE": 6.7, "spread": 0.8}, "400 °C": {"r²SCAN": 9.3, "PBEsol": 9.3, "RPBE": 9.7, "spread": 0.4}}, "host_settled_by_eV": {"r²SCAN": 0.29}, "in_r²SCAN": {"start's_distance_from_the_void_Å": 1.3, "at_the_start": {"neighbours": {"Ru": {"count": 4, "shortest_Å": 2.44, "mean_Å": 2.75}, "Ti": {"count": 8, "shortest_Å": 2.39, "mean_Å": 2.92}}, "charge_e": -0.39, "volume_Å³": 18.6, "moment_μB": 0.0}, "host_atoms_displaced_over_1_Å_at_the_start": {"Ti": 1}, "rise_in_the_cell's_pressure_on_insertion_GPa": 1.9, "estimated_change_at_a_relaxed_volume_eV": {"solution_energy": -0.07, "barrier": -0.02}, "at_the_top": {"neighbours": {"Ru": {"count": 5, "shortest_Å": 2.4, "mean_Å": 2.74}, "Ti": {"count": 5, "shortest_Å": 2.56, "mean_Å": 2.72}}, "charge_e": -0.18, "volume_Å³": 17.7, "moment_μB": 0.0}, "moving_most_across_the_top": "the guest", "at_the_end": {"neighbours": {"Ru": {"count": 6, "shortest_Å": 2.45, "mean_Å": 2.79}, "Ti": {"count": 7, "shortest_Å": 2.75, "mean_Å": 2.94}}, "charge_e": -0.06, "volume_Å³": 17.9, "moment_μB": 0.0}, "jump_Å": 2.35, "neighbours_left_behind": 5, "other_atoms_that_moved_over_1_Å": ["Ru 2.3", "Ti 2.1", "Ru 1.4", "Ti 1.2"], "band": [[0.0, 0.0], [0.1, 0.14], [0.1, 0.23], [0.3, 0.33], [0.6, 0.26], [0.8, 0.52], [1.0, 0.5], [1.3, -0.06], [1.9, -0.14], [2.3, -0.32], [2.4, -0.39]], "other_bands'_tops_eV": ["0.60", "1.34 (unfinished)", "1.37 (unfinished)", "1.42 (unfinished)", "1.88 (unfinished)"], "moved_with_spin": false, "rise_in_the_cell's_pressure_from_start_to_top_GPa": 0.26}}, {"cell": 3, "solution_energy_eV": {"r²SCAN": 0.6, "PBEsol": 0.44, "RPBE": 0.61}, "barrier_eV": {"r²SCAN": 0.95, "PBEsol": 1.19, "RPBE": 0.92}, "top_over_the_element_eV": {"r²SCAN": 1.56, "PBEsol": 1.63, "RPBE": 1.53}, "end_over_start_eV": {"r²SCAN": -1.46, "PBEsol": -1.33, "RPBE": -1.26}, "log10_of_the_hop's_rate_per_s": {"100 °C": {"r²SCAN": 0.0, "PBEsol": -3.2, "RPBE": 0.5, "spread": 3.7}, "400 °C": {"r²SCAN": 6.0, "PBEsol": 4.2, "RPBE": 6.3, "spread": 2.1}}, "in_r²SCAN": {"start's_distance_from_the_void_Å": 2.5, "at_the_start": {"neighbours": {"Ru": {"count": 7, "shortest_Å": 2.49, "mean_Å": 2.88}, "Ti": {"count": 7, "shortest_Å": 2.56, "mean_Å": 2.87}}, "charge_e": -0.06, "volume_Å³": 16.8, "moment_μB": 0.0}, "host_atoms_displaced_over_1_Å_at_the_start": {"Ru": 9, "Ti": 8}, "rise_in_the_cell's_pressure_on_insertion_GPa": 1.25, "estimated_change_at_a_relaxed_volume_eV": {"solution_energy": -0.04, "barrier": -0.07}, "at_the_top": {"neighbours": {"Ru": {"count": 5, "shortest_Å": 2.34, "mean_Å": 2.61}, "Ti": {"count": 7, "shortest_Å": 2.44, "mean_Å": 3.02}}, "charge_e": 0.09, "volume_Å³": 16.8, "moment_μB": 0.0}, "moving_most_across_the_top": "Ti, 2.4 Å from the guest", "at_the_end": {"neighbours": {"Ru": {"count": 7, "shortest_Å": 2.59, "mean_Å": 2.87}, "Ti": {"count": 7, "shortest_Å": 2.49, "mean_Å": 2.91}}, "charge_e": -0.18, "volume_Å³": 17.1, "moment_μB": 0.0, "cell's_moment_μB": 0.6}, "jump_Å": 2.92, "neighbours_left_behind": 8, "other_atoms_that_moved_over_1_Å": ["Ru 2.5", "Ti 2.4", "Ti 2.3", "Ru 2.3"], "band": [[0.0, 0.0], [0.2, 0.3], [0.2, 0.59], [0.2, 0.35], [0.4, 0.37], [0.7, 0.49], [1.4, 0.82], [1.6, 0.96], [1.8, 0.92], [2.5, -0.15], [2.9, -1.43]], "other_bands'_tops_eV": ["1.56", "1.40 (unfinished)", "2.10 (unfinished)", "2.69 (unfinished)", "3.52 (unfinished)"], "moved_with_spin": false, "rise_in_the_cell's_pressure_from_start_to_top_GPa": 0.84}}], "run_times": ["a search for paths on the learned potential PET-MAD-S 1.6 (101 atoms): 9,143 s on 16 vCPUs (AMD EPYC).", "r²SCAN relaxations and elastic bands in our DFT code, for a guest in a void, 17 runs (101 atoms): 34 to 188 s each on one H200.", "searches for saddles and their ends with a learned potential, and not DFT, 9 runs (101 atoms): 33 to 187 s each on one shared H100.", "searches for lower electronic states, and single points in r²SCAN, PBEsol and RPBE, in our DFT code, 9 runs (100 to 101 atoms): 37 to 136 s each on one H200.", "r²SCAN relaxations and elastic bands in our DFT code, for a guest in a void (101 atoms): 68 s on one H100.", "searches for lower electronic states, and single points in r²SCAN, PBEsol and RPBE, in our DFT code, 2 runs (100 to 101 atoms): 43 to 142 s each on one H100.", "a search for paths on the learned potential PET-MAD-S 1.6, 2 runs (101 atoms): 1,980 to 3,046 s each on 4 vCPUs (AMD EPYC).", "r²SCAN relaxation of an element's crystal in our DFT code (1 atoms): 9 s on 8 vCPUs (AMD EPYC).", "PBEsol relaxation of an element's crystal in our DFT code (1 atoms): 7 s on 8 vCPUs (AMD EPYC).", "RPBE relaxation of an element's crystal in our DFT code (1 atoms): 6 s on 8 vCPUs (AMD EPYC)."]}